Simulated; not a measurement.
{"formula": "C6H12O14P2Zn", "space_group": "P-1", "property": "Bader charges", "method": {"name": "r²SCAN+rVV10, with Bader's analysis of the density", "program": "our DFT code", "known_error": "In our tests on over 100 crystals, our DFT code's and VASP's mean charges of an element differed by 0.01 e in the median, and by about 0.3 e at most, in perchlorates, where our DFT code's match a calculation with all the electrons."}, "notes": ["Sites are numbered by element in the order of the structure's list, and are given only where an element's atoms differ by 0.05 e or more.", "A Bader charge is not an oxidation state: in a salt it's usually smaller, and in an alloy it also counts how the atoms share the space.", "Our own script averages the atoms' charges, and gives any maximum of the density on a bond between two like atoms of a non-metal or metalloid to those atoms.", "The remaining notes are on the crystal's structure and ground state.", "The gap in r²SCAN+rVV10 is typically 20 to 30% too narrow, by our tests."], "values": {"mean_charges_e": {"Zn": 1.5, "H": 0.48, "C": 0.72, "P": 3.87, "O": -1.38}, "charges_of_unlike_sites_e": {"H1": 0.14, "H2": 0.63, "H3": 0.09, "H4": 0.67, "H5": 0.66, "H6": 0.67, "C1": 0.45, "C2": 0.03, "C3": 1.69, "O1": -1.39, "O2": -1.54, "O3": -1.52, "O4": -1.24, "O5": -1.22, "O6": -1.25, "O7": -1.47}, "mean_basin_volumes_Å3": {"Zn": 8.6, "H": 2.8, "C": 8.6, "P": 2.9, "O": 15.4}}, "structure": {"cell": {"a": 5.066, "b": 5.31, "c": 11.747, "alpha": 86.73, "beta": 88.59, "gamma": 86.29}, "sites": [["Zn", "1a", 0, 0, 0], ["H", "2i", 0.0571, 0.9942, 0.3998], ["H", "2i", 0.2112, 0.1564, 0.7982], ["H", "2i", 0.2983, 0.0616, 0.2826], ["H", "2i", 0.3796, 0.7568, 0.8346], ["H", "2i", 0.4385, 0.1254, 0.8879], ["H", "2i", 0.4499, 0.3049, 0.5545], ["C", "2i", -0.0174, 0.6423, 0.6751], ["C", "2i", 0.1328, 0.1252, 0.3355], ["C", "2i", 0.2102, 0.5696, 0.5992], ["P", "2i", 0.2674, 0.4942, 0.1348], ["O", "2i", 0.0861, 0.5485, 0.2485], ["O", "2i", 0.1603, 0.2888, 0.0732], ["O", "2i", 0.2801, 0.7552, 0.078], ["O", "2i", 0.281, 0.045, 0.8605], ["O", "2i", 0.2964, 0.3313, 0.6101], ["O", "2i", 0.3036, 0.7259, 0.5309], ["O", "2i", 0.4504, 0.5826, 0.8177]], "relaxed_in": "r²SCAN+rVV10", "starting_structure": "a measured one from the Crystallography Open Database"}, "ground_state": {"method": "r²SCAN+rVV10", "program": "our DFT code", "energy_above_hull_meV_per_atom": 133, "magnetic_order": "none"}, "notes_on_the_results": {"notes": ["The remaining notes are on the crystal's structure and ground state.", "Its volume ends 6% smaller than in the measured structure from which it began. The calculation leaves out thermal and zero-point expansion."]}, "run_times": {"this_property": ["Our DFT code, r²SCAN+rVV10 single point with Bader charges (35 atoms, 128 k-points): 19 s on 16 vCPUs (AMD EPYC)."]}}